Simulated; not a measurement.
{"formula": "Ti2MnPt3", "space_group": "P4/mmm", "property": "electric field gradients and quadrupole couplings", "method": {"name": "r²SCAN", "program": "dft", "known_error": "These runs use the DFT code's usual PAW data, as the ground state did."}, "notes": ["The gradients are for atoms at rest. Vzz is the tensor's principal value of largest size. A coupling is the size of eQVzz/h, for the isotope's tabulated quadrupole moment Q (Stone, IAEA, INDC(NDS)-0833, 2021). A site's number counts its element's sites in the structure's order.", "Spin–orbit coupling is left out, which can move the gradients at and beside Pt. In our tests it moved some heavy elements' by next to nothing, and Bi's in Bi₂Se₃ by over half.", "The remaining notes are on the crystal's structure and ground state.", "r²SCAN can give a metal moments that are too large, or that the real one lacks, and can choose the wrong order."], "caution": "Some of these results are doubtful; see the notes after them.", "structure": {"cell": {"a": 2.822, "c": 11.419}, "sites": [["Ti", "2g", 0, 0, 0.3306], ["Mn", "1a", 0, 0, 0], ["Pt", "1d", 0.5, 0.5, 0.5], ["Pt", "2h", 0.5, 0.5, 0.165]], "relaxed_in": "r²SCAN", "starting_structure": "a calculated one from the Alexandria database"}, "values": {"sites": {"Ti": {"Vzz_1e21_V_per_m2": 0.05, "asymmetry": 0.0, "isotope": "49Ti", "quadrupole_coupling_size_MHz": 0.288, "highest_NQR_line_MHz": 0.062}, "Mn": {"Vzz_1e21_V_per_m2": -0.77, "asymmetry": 0.0, "isotope": "55Mn", "quadrupole_coupling_size_MHz": 6.15, "highest_NQR_line_MHz": 1.84}, "Pt1": {"Vzz_1e21_V_per_m2": -10.3, "asymmetry": 0.0, "Vzz_axis": "along c"}, "Pt2": {"Vzz_1e21_V_per_m2": 5.42, "asymmetry": 0.02, "Vzz_axis": "along c"}}}, "ground_state": {"method": "r²SCAN", "program": "dft", "energy_above_hull_meV_per_atom": 9, "magnetic_order": "ferrimagnetic", "kind_of_order_is_decided_in_this_method": false}, "notes_on_the_results": {"notes": ["By Löwdin's projections in the DFT code, Pt1's d orbitals hold 8.90 electrons, and dxy + dx²−y² − (dxz + dyz)/2 − dz² is 0.00, with z along the axis of Vzz; Pt2's d orbitals hold 9.01 electrons, and dxy + dx²−y² − (dxz + dyz)/2 − dz² is −0.04, with z along the axis of Vzz. These counts move charge from anions to cations, so they compare only between sites with like neighbours, and to about 0.03 electron. A positive imbalance makes Vzz more positive, but uneven p orbitals, which aren't counted, often outweigh it.", "The gradient at Pt1 and Pt2 is what is left of large parts that cancel.", "At Ti and Mn, a coarser mesh of k-points may change the gradient by up to a quarter, or by 0.04 × 10²¹ V/m² where it is small.", "We haven't compared a gradient at Pt1 and Pt2 with measurement, so the known error doesn't cover it.", "The gradients are those of the magnetic state, whose order, uneven filling of the orbitals or slight distortion can give a site a gradient or an asymmetry that the structure's symmetry forbids. Where it makes a site's atoms differ, the largest is given. Vzz runs from +0.02 to +0.05 at Ti and from −0.77 to −0.74 at Mn. An NQR line leaves out the hyperfine field of that order, which would split it.", "The remaining notes are on the crystal's structure and ground state.", "The magnetic order is undecided, since the lowest states are too close to rank with confidence."]}, "run_times": {"this_property": ["r²SCAN single point with electric field gradients (12 atoms, 1,024 k-points, spin-polarised): 2.5 min on 4 vCPUs (Intel Xeon).", "r²SCAN single point with electric field gradients on a coarser k-mesh as a check (12 atoms, 675 k-points, spin-polarised): 1.7 min on 4 vCPUs (Intel Xeon).", "r²SCAN single point (12 atoms, 675 k-points, spin-polarised): 35 s on 16 vCPUs (AMD EPYC).", "Together these used 26 vCPU-minutes."]}}